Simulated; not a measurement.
{"formula": "MgNiCo2O6", "space_group": "P-1", "property": "altermagnetism and spin splitting", "method": {"name": "r²SCAN+U (U = 2.4 eV on Ni and 2.3 eV on Co)", "program": "dft", "known_error": "Its classing of a given order agreed with a second analysis for all 137 antiferromagnets in our tests, so it is as sure as the calculated order and structure."}, "notes": ["These values belong to the calculated collinear order, which may well not be the real one, and another order would have others.", "The remaining notes are on the crystal's structure and ground state.", "The crystal's structure is within 0.1 Å of space group C2/m.", "In our tests on oxides, the gap in r²SCAN with a U missed measured ones by 0.5 eV on average, and was about as often too wide as too narrow.", "r²SCAN+U can choose the wrong magnetic order, or give one to a crystal that really has none.", "With a U, an order of the d orbitals can distort a crystal far more than it really does."], "values": {"is_altermagnet": false, "largest_spin_moment_within_a_sphere_μB": 1.65}, "structure": {"cell": {"a": 2.852, "b": 5.914, "c": 6.335, "alpha": 103.28, "beta": 102.42, "gamma": 90.19}, "sites": [["Mg", "1a", 0, 0, 0], ["Ni", "1c", 0, 0.5, 0], ["Co", "2i", 0.32, 0.176, 0.6522], ["O", "2i", 0.1498, 0.6241, 0.3345], ["O", "2i", 0.1789, 0.0417, 0.3454], ["O", "2i", 0.4898, 0.2389, 0.9643]], "relaxed_in": "r²SCAN+U (U = 2.4 eV on Ni and 2.3 eV on Co)", "starting_structure": "a calculated one from the Materials Project"}, "ground_state": {"method": "r²SCAN+U", "program": "dft", "energy_above_hull_meV_per_atom": 133, "magnetic_order": "antiferromagnetic"}, "notes_on_the_results": {"notes": ["In the calculated order, spins are opposed in all of the Co–Co pairs at 2.83 Å and in 2/3 at 2.85 Å. The real crystal's pattern can be another.", "It isn't an altermagnet, since a translation takes one spin's atoms to the other's, which makes the two spins' bands the same at every k-point. None of the orders that were searched is one.", "The remaining notes are on the crystal's structure and ground state.", "The crystal's relaxation began in space group C2/m with 10 atoms in the primitive cell, and didn't keep that symmetry.", "Another structure of this formula, one from the Materials Project in space group Cm, lies 8 meV per atom below the crystal."]}}